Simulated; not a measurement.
{"formula": "WRu3", "space_group": "P-6m2", "property": "lattice thermal conductivity", "of": {"temperature_K": 300}, "method": {"name": "the phonons' Boltzmann equation with three-phonon, four-phonon and isotope scattering but none by electrons, and wave-like tunnelling between branches, on forces from r²SCAN", "program": "The DFT code, phono3py 4.13 and FourPhonon 1.3, with our own scripts for the force constants", "known_error": "In our test on six metals, against the lattice's part in published calculations that have the electrons' scattering, three came within 15% and three were about 2 to 4 times too high, and four carbides and nitrides that we checked for their high values were 4 to 9 times too high."}, "notes": ["The conductivity is the ordered model's. Scattering by disorder is left out, so the disordered alloy's may be several times lower, above all where it mixes unlike masses.", "The conductivity is a mean over directions, for the perfect lattice as it is at 0 K, whether or not that survives to this temperature.", "The force constants were fitted to the forces in 108 randomly displaced supercells, without the long-range forces of Born charges, which need a gap.", "In r²SCAN the crystal has no gap, or one of under 0.1 eV. Heat that electrons carry, which is most of a good metal's, is left out, and so is their scattering of phonons. In our test, InAs, InSb and black phosphorus, whose calculated gaps are under 0.1 eV, came within 13% of their measured conductivities. Cu, TiC and θ-TaN came within 15% of the lattice's part in published calculations that have that scattering, but W was 4 times as high. Al was about 2 to 3.5 times as high as published even without it. TiN, HfN, TaC and NbC, which were checked for their high values, were 4 to 9 times as high as published lattice parts.", "The strongest bonds set the cubic forces' share, which says little of a loosely held atom.", "The carriers' medians are weighted by the heat that each mode carries, and that of the free path needn't be the product of the other two. These medians follow whichever modes still carry the heat, so more scattering can raise them.", "The carriers' speed along a direction is only its part that way, and the figures that name no direction are of the mean.", "Branches are counted from the lowest at each wavevector.", "The phonons' mesh has 3,703 wavevectors, and a listed mode's share of the heat is that of all its equivalent wavevectors together. The modes nearest Γ also stand for the longer waves that the mesh misses, so their shares, and those of the lowest frequencies, depend on the mesh.", "The grains' walls are taken to scatter every phonon.", "The heat capacity and the diffusivity too are the vibrations' alone.", "The supercells' electrons are smeared by 0.2 eV, which weakens any anomaly that comes from the Fermi surface.", "Wavevectors q are in the reciprocal axes of the conventional cell.", "The values leave out spin–orbit coupling."], "caution": "The crystal's structure or ground state is in some doubt; see the notes after the results.", "values": {"conductivity_W_per_m_K": 18, "conductivity_by_axis_W_per_m_K": {"a": 22, "b": 22, "c": 9.8}, "isotopically_pure_conductivity_W_per_m_K": 22, "conductivity_in_100_nm_grains_W_per_m_K": 13, "lattice_thermal_diffusivity_mm2_per_s": 6.5, "isochoric_heat_capacity_MJ_per_m3_K": 2.77, "heat_carriers": {"median_free_path_nm": 27, "median_speed_km_per_s": 2.1, "median_lifetime_ps": 12, "percent_of_heat_capacity_that_carries_half_the_heat": 8.2}, "heat_carriers_along_the_best_direction": {"median_speed_km_per_s": 1.7, "median_lifetime_ps": 12, "percent_of_heat_capacity_that_carries_half_the_heat": 5.4}, "heat_carriers_along_the_worst_direction": {"median_speed_km_per_s": 1.7, "median_lifetime_ps": 12, "percent_of_heat_capacity_that_carries_half_the_heat": 1.3}, "frequency_below_which_heat_is_carried_cm-1": {"50%": 123, "90%": 182}, "percent_of_heat_by_frequency_cm-1": {"0 to 40": 9, "40 to 60": 6, "60 to 80": 8, "80 to 100": 9, "100 to 120": 15, "120 to 140": 15, "140 to 160": 15, "160 to 180": 12, "180 to 200": 7, "over 200": 4}, "percent_of_heat_by_branch": {"1": 11, "2": 17, "3": 16, "4": 12, "5": 13, "6": 9, "7 to 12": 21}, "modes_that_carry_the_most_heat": [{"branch": 3, "at": "q = (1/23, 0, 1/7)", "equivalent_wavevectors": 12, "frequency_cm-1": 49, "speed_km_per_s": 5.8, "lifetime_ps": 31, "percent_of_heat": 2.1}, {"branch": 3, "at": "q = (1/23, 0, 0)", "equivalent_wavevectors": 6, "frequency_cm-1": 37, "speed_km_per_s": 5.8, "lifetime_ps": 50, "percent_of_heat": 2.0}, {"branch": 2, "at": "q = (1/23, 0, 0)", "equivalent_wavevectors": 6, "frequency_cm-1": 20, "speed_km_per_s": 3.3, "lifetime_ps": 91, "percent_of_heat": 1.2}, {"branch": 2, "at": "q = (1/23, 0, 1/7)", "equivalent_wavevectors": 12, "frequency_cm-1": 29, "speed_km_per_s": 3.4, "lifetime_ps": 51, "percent_of_heat": 1.2}, {"branch": 3, "at": "q = (1/23, 1/23, 1/7)", "equivalent_wavevectors": 12, "frequency_cm-1": 69, "speed_km_per_s": 4.9, "lifetime_ps": 21, "percent_of_heat": 0.8}, {"branch": 5, "at": "q = (2/23, 1/23, 2/7)", "equivalent_wavevectors": 24, "frequency_cm-1": 114, "speed_km_per_s": 4.0, "lifetime_ps": 16, "percent_of_heat": 0.8}, {"branch": 1, "at": "q = (1/23, 0, 1/7)", "equivalent_wavevectors": 12, "frequency_cm-1": 25, "speed_km_per_s": 3.0, "lifetime_ps": 43, "percent_of_heat": 0.8}, {"branch": 3, "at": "q = (0, 0, 1/7)", "equivalent_wavevectors": 2, "frequency_cm-1": 35, "speed_km_per_s": 6.3, "lifetime_ps": 48, "percent_of_heat": 0.8}], "heat_capacity_weighted_anharmonic_linewidth_percent_of_frequency": 0.4, "cubic_forces_at_classical_thermal_displacements_percent_of_harmonic": 13, "four_phonon_percent_of_heat_carrying_phonons_scattering": 7, "tunnelling_percent_of_conductivity": 0}, "structure": {"cell": {"a": 2.737, "c": 8.707}, "sites": [["W", "1a", 0, 0, 0], ["Ru", "1b", 0, 0, 0.5], ["Ru", "2h", "1/3", "2/3", 0.2563]], "relaxed_in": "r²SCAN", "starting_structure": "an ordered model of a disordered alloy, made by putting other elements into a structure from the Materials Project or the Crystallography Open Database and relaxing it with the learned potential PET-OMat"}, "ground_state": {"method": "r²SCAN", "program": "dft", "energy_above_hull_meV_per_atom": 131, "magnetic_order": "none"}, "notes_on_the_results": {"notes": ["The conductivity would be 10% higher without four-phonon scattering, and 9% lower in the relaxation-time approximation.", "Our own correction for the longest sound waves, which phono3py's mesh samples poorly, gives 4% of the conductivity.", "A separate calculation of its harmonic spectrum, by frozen waves, found no imaginary mode at its own wavevectors.", "The remaining notes are on the crystal's structure and ground state.", "The crystal lies 131 meV per atom above another structure of this formula, one from the Materials Project in space group P6_3/mmc."]}, "run_times": {"this_property": ["Drawing of randomly displaced supercells: 1 s on 4 vCPUs (AMD EPYC).", "r²SCAN single point, 104 runs: from 8 s (16 atoms, 90 k-points) to 74 s (32 atoms, 128 k-points) on 16 vCPUs, summing to 40 min.", "r²SCAN single point, 8 runs (16 atoms): from 25 s (75 k-points) to 37 s (81 k-points) on 4 vCPUs (AMD EPYC), summing to 4.5 min.", "phono3py and FourPhonon, phonon Boltzmann transport with three-phonon scattering and randomly sampled four-phonon processes, after a fit of force constants to given forces (4 atoms, 3,703 three-phonon q-points): 3.4 min on 16 vCPUs (Intel Xeon).", "Together these used 12 vCPU-hours."]}}